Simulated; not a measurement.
{"formula": "Na2Ba2UO2S4", "space_group": "P-1", "property": "point defect", "of": {"defect": "O vacancy"}, "method": {"name": "DD-RSH-CAM supercell at one k-point, with the atoms held where r²SCAN left them after a search in PBEsol, and corrected for its size", "program": "VASP 6.6.1, with our DFT code for the band gap and the permittivities, and pydefect 0.10.1 for the correction", "known_error": "Seven anion vacancies' levels were 0.2 eV from measured ones on average."}, "notes": ["Charges from +2 to 0 were calculated, in a supercell of 55 atoms whose images lie 10.6 Å apart. There, at one mean-value k-point, away from Γ, VASP relaxed five defect structures with PBEsol, and then, with r²SCAN, the best at each charge that the defect held. A relaxation stops, often at its first step in the second functional, once it is predicted to gain under 4 meV more in the first or 8 meV in the second, and that gain is counted. One that runs out of steps may have up to 50 meV left. The size correction (after Kumagai and Oba) uses a static permittivity of 10.6 to 15.3 by axis.", "Each charge's spin was chosen at a k-point that splits degenerate levels, and in PBEsol unless another came close there, so a higher one may be the true one.", "The remaining notes are on the crystal's structure and ground state.", "The gap in r²SCAN is typically 20 to 30% too narrow, by our tests."], "caution": "Some of these results are doubtful; see the notes after them.", "values": {"host_band_gap_eV": 3.66, "stable_charges": [2, 0], "further_charges_may_be_stable": true, "transition_levels": [{"charges": "+2/0", "above_valence_band_eV": 0.6, "below_conduction_band_eV": 3.06}]}, "structure": {"cell": {"a": 6.394, "b": 6.744, "c": 6.793, "alpha": 81.21, "beta": 67.13, "gamma": 72.77}, "sites": [["Na", "2i", 0.1291, 0.4063, 0.2104], ["Ba", "2i", 0.4187, 0.8095, 0.3247], ["U", "1a", 0, 0, 0], ["O", "2i", 0.2353, 0.0845, 0.0445], ["S", "2i", 0.1016, 0.1988, 0.6177], ["S", "2i", 0.319, 0.6576, 0.8196]], "relaxed_in": "r²SCAN", "starting_structure": "a measured one from the Crystallography Open Database"}, "ground_state": {"method": "r²SCAN", "program": "our DFT code", "energy_above_hull_meV_per_atom": 0, "magnetic_order": "none"}, "notes_on_the_results": {"notes": ["VASP then ran DD-RSH-CAM on three of the defect's structures and on the perfect cell, with the atoms held. Those are the states that were stable in r²SCAN or might become so, and the hybrid hasn't tested any other charge. The valence-band top is the perfect cell's highest level, moved by r²SCAN's step from its k-point to the true top, and the gap of 3.7 eV is DD-RSH-CAM's by our DFT code. These values leave out spin–orbit coupling, which narrows the ground state's gap by 0.07 eV. DD-RSH-CAM's share of exact exchange falls from 100% at short range to 21% at long range, which is the inverse of the crystal's electronic permittivity, and is half way between at 0.4 Å. Where a band edge is made of f levels, DD-RSH-CAM's gap can be far too wide. In our tests of CeO₂ and ThO₂, whose f shells are empty, it is 5.0 and 7.3 eV, where HSE06 gives 3.6 and 6.1.", "As the Fermi level rises through the gap, the defect's charge goes from +2 to 0. (+2/0) lies 0.60 eV above the valence-band top and 3.06 eV below the conduction-band bottom. It takes more than one electron at once (negative U), and there the charge +1 lies 1.24 eV higher. No negative state was found to be stable in the gap.", "Counting from the valence-band top, the study from r²SCAN's energies, in HSE06's gap of 2.6 eV, has (+2/+1) at 0.46 eV; (+1/0) at 1.48 eV. That puts (+2/+1) 2.09 eV and (+1/0) 1.08 eV below HSE06's conduction-band bottom.", "At a charge of +2, its nearest U (at first 1.90 Å away) moves about 0.05 Å outwards. At a charge of 0, with two unpaired electrons and 94% of the atoms' spin on one U, its nearest U (at first 1.90 Å away) moves about 0.1 Å outwards.", "At a charge of 0, DD-RSH-CAM leaves a force of 2.0 eV/Å, net of any in the perfect cell, on an atom, so that state might gain up to some tenths of an eV by relaxing.", "Much of the conduction-band bottom lies on U, whose 5f levels r²SCAN misplaces, so the defect's levels are less sure than usual. No run was made at a negative charge, since the search stops where PBEsol shows no level of the defect's own for more electrons, so such a state isn't ruled out."]}, "run_times": {"this_property": ["Our DFT code, r²SCAN DFPT permittivity and Born charges with their ground state (11 atoms, 120 k-points, 288-point k-mesh for the field's response in a reduced basis, 8×8×8 k-mesh for the sum of the electric susceptibility): 3.5 min on 16 vCPUs (AMD EPYC).", "Our DFT code, RPA@r²SCAN dielectric matrix at one q-point with its ground state (11 atoms, 4 k-points, 1,074 empty bands, 150 eV screening cutoff): 41 s on 16 vCPUs (Intel Xeon).", "Our DFT code, DD-RSH-CAM single point (11 atoms, 75 k-points): 99 s on 32 vCPUs (Intel Xeon).", "Our DFT code, DD-RSH-CAM's screened stand-in single point with band energies (11 atoms, 75 k-points, bands at 4 k-points): 2.4 min on 32 vCPUs (Intel Xeon).", "Our DFT code, r²SCAN single point (11 atoms, 36 k-points): 7 s on 4 vCPUs (AMD EPYC).", "Our DFT code, HSE06 single point with band energies (11 atoms, 75 k-points, bands at 4 k-points): 3.0 min on 32 vCPUs (AMD EPYC).", "Our DFT code, r²SCAN single point with band energies (11 atoms, 80 k-points, bands at 4 k-points): 20 s on 4 vCPUs (AMD EPYC).", "Our DFT code, r²SCAN DFPT Γ-point phonons, permittivity and Born charges with their ground state (11 atoms, 120 k-points, 288-point k-mesh for the field's response in a reduced basis, 8×8×8 k-mesh for the sum of the electric susceptibility): 7.3 min on 16 vCPUs (AMD EPYC).", "pydefect, finite-size charge corrections, 7 runs: 2 to 3 s each on 4 vCPUs, summing to 17 s.", "Its runs, timed or not, include those on the perfect crystal, and the semilocal search for the defect's structures."]}}